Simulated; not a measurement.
{"formula": "TmZn3", "space_group": "Pnma", "property": "plasma frequency and Fermi velocity", "method": {"name": "r²SCAN", "program": "Our DFT code and BoltzTraP2 26.3.1", "known_error": "In our tests on 28 metals, its plasma frequencies missed the measured ones by 13% in the median and were mostly too high, most of all in the magnets Fe and FeSn, at 1.7 and 2.6 times the measured."}, "notes": ["BoltzTraP2 interpolated the bands from 865 irreducible k-points. The sums over the Fermi surface are at 300 K, without spin–orbit coupling. The plasma frequency is Drude's, unscreened. All electrons are taken to have one mean free path λ, which isn't calculated. Correlations that make electrons heavier are left out.", "The remaining notes are on the crystal's structure and ground state.", "Tm is calculated as trivalent, with its 4f electrons held in the core, so their moment and levels are left out. Its PAW file is pslibrary's, regenerated with an added f projector that was set by agreement with VASP."], "values": {"plasma_frequency_eV": 3.97, "rms_fermi_velocity_1e5_m_per_s": 5.18, "resistivity_times_mean_free_path_1e-16_ohm_m2": 17.2, "lowest_plasma_frequency_eV": 3.3, "highest_plasma_frequency_eV": 4.56, "resistivity_times_mean_free_path_along_best_axis_1e-16_ohm_m2": 13.1, "resistivity_times_mean_free_path_along_worst_axis_1e-16_ohm_m2": 25.5}, "structure": {"cell": {"a": 6.591, "b": 4.274, "c": 9.872}, "sites": [["Tm", "4c", 0.2206, 0.25, 0.1631], ["Zn", "4c", 0.0809, 0.25, 0.8532], ["Zn", "4c", 0.2804, 0.25, 0.4569], ["Zn", "4c", 0.4618, 0.25, 0.896]], "relaxed_in": "r²SCAN", "starting_structure": "a calculated one from the Materials Project"}, "ground_state": {"method": "r²SCAN", "program": "our DFT code", "energy_above_hull_meV_per_atom": 0, "magnetic_order_without_4f_moments": "none"}, "notes_on_the_results": {"notes": ["The plasma frequency is 4.56 eV along b, 3.93 along a and 3.30 along c, with a root mean square of 3.97. On their own k-mesh, these sums have 0.39 states per eV and atom at the Fermi level.", "The resistivity times λ is 13.1 × 10⁻¹⁶ Ω m² along b, 17.0 along a and 25.5 along c, with a harmonic mean of 17.2."]}, "run_times": {"this_property": ["Our DFT code, r²SCAN single point with band energies, 7 runs (16 atoms, 168 k-points): from 11 s (bands at 64 k-points) to 57 s (bands at 865 k-points) on 16 vCPUs (AMD EPYC), summing to 3.4 min.", "BoltzTraP2, band interpolation and Boltzmann transport, 4 runs (16 atoms, 8 bands): from 4 s (64 irreducible k-points) to 10 s (865 irreducible k-points) on 4 vCPUs (AMD EPYC), summing to 24 s.", "Together these used 56 vCPU-minutes."]}}